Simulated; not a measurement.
{"formula": "BaGaF5", "space_group": "P2_12_12_1", "property": "point defect", "of": {"defect": "interstitial F"}, "method": {"name": "HSE06 supercell at one k-point, with the atoms held where r²SCAN left them after a search in PBEsol, and corrected for its size", "program": "VASP 6.6.1, with our DFT code for the band gap and the permittivities, and pydefect 0.10.1 for the correction"}, "notes": ["Charges from +1 to −1 were calculated, in a supercell of 112 atoms whose images lie 11.4 Å apart. There, at one mean-value k-point, away from Γ, VASP relaxed nine defect structures with PBEsol, and then, with r²SCAN, the best at each charge that the defect held. A relaxation stops, often at its first step in the second functional, once it is predicted to gain under 4 meV more in the first or 8 meV in the second, and that gain is counted. One that runs out of steps may have up to 50 meV left. The size correction (after Kumagai and Oba) uses a static permittivity of 8.8 to 9.1 by axis.", "Each charge's spin was chosen at a k-point that splits degenerate levels, and in PBEsol unless another came close there, so a higher one may be the true one. Only its likeliest places were calculated, so a lower one may have been missed. Only the nearest neighbours are listed, so longer bonds may be left out.", "The remaining notes are on the crystal's structure and ground state.", "The gap of a halide in r²SCAN is typically 25 to 35% too narrow, by our tests."], "caution": "Some of these results are doubtful; see the notes after them.", "structure": {"cell": {"a": 4.93, "b": 5.679, "c": 13.933}, "sites": [["Ba", "4a", 0.2243, 0.1561, 0.1586], ["Ga", "4a", 0.1802, 0.1428, 0.4152], ["F", "4a", 0.0158, 0.8619, 0.002], ["F", "4a", 0.0356, 0.8945, 0.4846], ["F", "4a", 0.1189, 0.648, 0.1701], ["F", "4a", 0.1612, 0.0731, 0.8295], ["F", "4a", 0.1905, 0.6018, 0.8447]], "relaxed_in": "r²SCAN", "starting_structure": "a measured one from the Crystallography Open Database"}, "values": {"host_band_gap_eV": 8.54, "stable_charges": [1, 0, -1], "transition_levels": [{"charges": "+1/0", "above_valence_band_eV": 1.27, "below_conduction_band_eV": 7.27}, {"charges": "0/-1", "above_valence_band_eV": 3.11, "below_conduction_band_eV": 5.43}]}, "ground_state": {"method": "r²SCAN", "program": "our DFT code", "energy_above_hull_meV_per_atom": 0, "magnetic_order": "none"}, "notes_on_the_results": {"notes": ["VASP then ran HSE06 on three of the defect's structures and on the perfect cell, with the atoms held. Those are the states that were stable in r²SCAN or might become so, and the hybrid hasn't tested any other charge. The valence-band top is the perfect cell's highest level, moved by r²SCAN's step from its k-point to the true top, and the gap of 8.5 eV is HSE06's by our DFT code.", "As the Fermi level rises through the gap, the defect's charge goes from +1 to 0, then −1. (+1/0) lies 1.27 eV above the valence-band top and 7.27 eV below the conduction-band bottom. (0/−1) lies 3.11 eV above the valence-band top and 5.43 eV below the conduction-band bottom.", "Counting from the valence-band top, the study from r²SCAN's energies, in the same gap, has (+1/0) at 1.54 eV; (0/−1) at 3.24 eV.", "At a charge of −1, it has 1 Ga at 1.88 Å, 1 F at 2.23 Å and 1 Ba at 2.61 Å, and 2 F atoms have moved 0.6 to 0.7 Å away from it. At a charge of 0, with one unpaired electron and 63% of the atoms' spin on one F, it has 2 F at 2.00 Å, and one F atom has moved 0.7 Å away from it. At a charge of +1, it has 2 F at 1.69 to 1.74 Å.", "At a charge of +1, HSE06 leaves a force of 1.3 eV/Å, net of any in the perfect cell, on an atom, so that state might gain up to some tenths of an eV by relaxing.", "In the study in r²SCAN, the last hole at a charge of +1 is bound hardly more deeply, if at all, than one that traps itself in the perfect crystal, which gains 1.90 eV with its self-interaction avoided. So it may belong or pass to the host, and that charge may not be stable. HSE06 often makes so wide a gap too narrow, by a few tenths of an eV or, in the widest, by over 2 eV, so levels may lie further from one edge or both than is given, and one just inside the true gap may be missed.", "The remaining notes are on the crystal's structure and ground state.", "Learned potentials relaxed some other structures of this formula and put them higher, and DFT didn't calculate them, so one may still be lower."], "on_the_method": {"known_error": "This sort of defect wasn't checked systematically, but donors' levels deeper than 0.1 eV were 0.3 eV from measured ones on average, and anion vacancies' 0.5 eV."}}, "run_times": {"this_property": ["Our DFT code, r²SCAN single point (28 atoms, 24 k-points): 24 s on 4 vCPUs (AMD EPYC).", "Our DFT code, HSE06 single point with band energies (28 atoms, 18 k-points, bands at 1 k-point): 2.1 min on 16 vCPUs (AMD EPYC).", "Our DFT code, r²SCAN single point with band energies (28 atoms, 64 k-points, bands at 4 k-points): 36 s on 4 vCPUs (AMD EPYC).", "Our DFT code, r²SCAN DFPT Γ-point phonons, permittivity and Born charges with their ground state (28 atoms, 24 k-points, further k-points of its own for the field's response): 1.9 min on 16 vCPUs (AMD EPYC).", "pydefect, finite-size charge corrections, 11 runs: 2 to 4 s each on 4 vCPUs, summing to 29 s.", "Its runs, timed or not, include those on the perfect crystal, and the semilocal search for the defect's structures."]}}